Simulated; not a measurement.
{"formula": "Cs2RbNpBr6", "space_group": "P2_1/c", "property": "magnetic ground state among collinear orders", "method": {"name": "r²SCAN+U (U = 1 eV on Np)", "program": "dft", "known_error": "Our tests don't give its error for the magnetic order of a compound of Np or Pu, and it can choose the wrong order, or give one to a crystal that really has none."}, "notes": ["The moments are spins alone, and a site's is that within a sphere whose radius is about 0.4 of its atom's shortest bond.", "The values with spin–orbit coupling rest on a further run, with no atom moved and the spins started along c. All the others leave it out. A small change in an actinide's spin doesn't show that the coupling matters little.", "The moments on neptunium are the spins alone, without the orbital moment, which opposes the spin and is usually as large or larger. The real moments on neptunium, and their order, may be quite different, or they may vanish.", "This is the lowest state found from six collinear starts.", "With spin–orbit coupling a gap in r²SCAN+U is usually too narrow, so it needn't be nearer the real one than the gap without."], "caution": "Some of these results are doubtful; see the notes after them.", "structure": {"cell": {"a": 8.236, "b": 8.867, "c": 14.587, "beta": 124.78}, "sites": [["Cs", "4e", 0.2777, 0.0734, 0.7512], ["Rb", "2a", 0, 0, 0], ["Np", "2d", 0.5, 0, 0.5], ["Br", "4e", 0.1692, 0.0341, 0.2686], ["Br", "4e", 0.2617, 0.6795, 0.0485], ["Br", "4e", 0.3802, 0.2211, 0.052]], "relaxed_in": "r²SCAN+U (U = 1 eV on Np)", "starting_structure": "a calculated one from the Alexandria database"}, "values": {"magnetic_order": "ferromagnetic", "kind_of_order_is_decided_in_this_method": false, "net_moment_μB_per_formula_unit": 4.0, "magnetisation_T": 0.11, "site_moments_μB": {"Np": 3.78}, "with_spin_orbit": {"sizes_of_spin_moments_μB": {"Np": 3.65}, "net_spin_moment_μB_per_formula_unit": 3.88}, "without_it_on_the_same_k_points": {"sizes_of_spin_moments_μB": {"Np": 3.78}, "net_spin_moment_μB_per_formula_unit": 4.0}}, "ground_state": {"method": "r²SCAN+U", "program": "dft", "energy_above_hull_meV_per_atom": 10}, "notes_on_the_results": {"notes": ["The magnetic order is undecided, since the lowest states are too close to rank with confidence. One of them has opposed spins and no net moment, and the values are for another. The spins lie 8.2 Å or more apart and hardly couple, so they would be paramagnetic at all but the lowest temperatures.", "The electrons with a U may settle in several states, and this is the lowest that a search found in this cell."]}}